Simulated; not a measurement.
{"material": "β-Al₀.₅In₀.₅GaO₃/β-Al₁.₂₅Ga₀.₇₅O₃ on β-Ga₂O₃(010)", "family": "junctions of β-Ga₂O₃'s alloys", "design": {"substrate": "beta-Ga2O3", "face": "010", "first": "beta-Al0.5In0.5GaO3", "second": "beta-Al1.25Ga0.75O3"}, "junction": "β-Al₀.₅In₀.₅GaO₃/β-Al₁.₂₅Ga₀.₇₅O₃ on β-Ga₂O₃(010)", "structure": "β-gallia", "substrate": "β-Ga₂O₃", "face": "(010)", "method": {"program": "dft", "version": "0.2.0 for most permittivities and relaxations of superlattices", "settings": "PAW at 520 eV. Each layer is relaxed in r²SCAN as a strained bulk crystal. Its band edges are those of a dielectric-dependent hybrid, which is PBE0 with its share of exact exchange set once to the inverse of the layer's electronic permittivity in r²SCAN. r²SCAN adds the shifts from a finer k-mesh and from spin–orbit coupling. The potentials at the atoms of an r²SCAN superlattice line up the two layers, whose middles are held while the interfaces relax, and the barriers are the mean of its two interfaces'."}, "check_against_measurements": {"summary": "The barrier for electrons was compared with 10 measured junctions of β-(Al,Ga)₂O₃ on β-Ga₂O₃ (Bhuiyan et al., 2020, 2021 and 2023; Wakabayashi et al., 2018), each a valence offset from photoemission plus measured gaps, with up to 52% Al, which was rounded to eighths. Its mean error was 0.07 eV in a value and 0.12 eV in a change between two junctions, but nine of the ten come from one laboratory and are uncertain by 0.15 to 0.2 eV, and four are on (100), which isn't offered here since its calculated value depends by up to 0.2 eV on where the alloy's cell is cut. The barrier for holes, on which the type of alignment rests, failed its check, and the face's effect, alloys with In or more Al, other substrates and the gaps are unchecked.", "properties": {"barrier for electrons": {"bar": "met", "least_change_taken_as_resolved": "0.2 eV"}}, "failed": {"barrier for holes": "an error in a change of 0.133 eV, against a bar of 0.06 and 0.125 for predicting no change"}}, "warnings": "An alloy is one small ordered cell, the interfaces are undoped, and the atoms don't vibrate. Whether a layer could be grown, or would relax its strain, separate or take another structure, is untested.", "definitions": "The barrier for electrons is the second layer's conduction edge less the first's, and that for holes is the first's valence edge less the second's. Of the four methods, the last is the result, and the only one that the check against measurements speaks of. The substrate only sets the lattice in the plane. Strain is positive under tension, against a lattice that in an alloy is interpolated linearly between calculated ones.", "barriers_from_the_first_layer_into_the_second_eV": {"r²SCAN": {"electrons": 1.258, "holes": 0.015}, "HSE06": {"electrons": 1.257, "holes": 0.076}, "dielectric-dependent hybrid": {"electrons": 1.383, "holes": 0.294}, "that hybrid with spin–orbit coupling": {"electrons": 1.383, "holes": 0.293}}, "calculated_alignment": "straddling (type I)", "layers": [{"material": "β-Al₀.₅In₀.₅GaO₃", "is_an_ordered_model_of_an_alloy": true, "strains_along_the_cell_vectors_in_the_plane_percent": [-0.99, -2.02], "principal_strains_in_the_plane_percent": [-2.65, -0.72], "strain_along_the_growth_percent": 1.16, "mean_bonds_A": {"In–O": 2.128, "Al–O": 1.963, "Ga–O in tetrahedra": 1.84}, "electronic_permittivity_r2scan": 3.62, "share_of_exact_exchange": 0.276, "orbitals_of_the_edges_r2scan": {"valence": {"O 2p": 0.985, "Ga 3d": 0.01}, "conduction": {"O 2s": 0.281, "O 2p": 0.092, "In 5s": 0.213, "In 5p": 0.013, "Al 3s": 0.073, "Ga 4s": 0.316, "Ga 4p": 0.01}}, "gap_eV": {"r²SCAN": 2.641, "HSE06": 3.714, "dielectric-dependent hybrid": 4.69, "that hybrid with spin–orbit coupling": 4.691}, "structure_before_relaxing_A": {"symbols": ["O", "O", "O", "O", "O", "O", "O", "O", "O", "O", "O", "O", "In", "In", "Al", "Al", "Ga", "Ga", "Ga", "Ga"], "cell": [[5.809, 0.0, 0.0], [-2.925066, 11.899769, 0.0], [0.0, 0.0, 3.131851]], "positions": [[0.156354, 1.963462, 0.0], [2.764431, 2.05866, 0.0], [0.04208, 5.902285, 0.0], [2.841854, 5.997484, 0.0], [0.119503, 9.841109, 0.0], [2.72758, 9.936307, 0.0], [4.304387, 0.047599, 1.565926], [1.582036, 3.891225, 1.565926], [4.190113, 3.986423, 1.565926], [-1.306179, 7.913346, 1.565926], [1.301898, 8.008545, 1.565926], [-1.420453, 11.85217, 1.565926], [2.990452, 4.045922, 0.0], [-0.106518, 7.853848, 0.0], [1.356015, 1.903963, 1.565926], [1.527919, 9.995806, 1.565926], [4.354899, 1.070979, 0.0], [-1.470965, 10.82879, 0.0], [-0.008432, 4.878905, 1.565926], [2.892366, 7.020864, 1.565926]]}, "structure_after_relaxing_A": {"symbols": ["O", "O", "O", "O", "O", "O", "O", "O", "O", "O", "O", "O", "In", "In", "Al", "Al", "Ga", "Ga", "Ga", "Ga"], "cell": [[5.809, 0.0, 0.0], [-2.925066, 11.899769, 0.0], [0.0, 0.0, 3.135835]], "positions": [[0.190585, 1.823605, 0.0], [2.680949, 1.862334, 0.0], [0.062675, 5.76862, 0.0], [2.821259, 6.131149, 0.0], [0.202985, 10.037435, 0.0], [2.693349, 10.076164, 0.0], [4.340293, 0.046621, 1.567917], [1.477548, 3.692052, 1.567917], [4.28986, 3.853941, 1.567917], [-1.405926, 8.045828, 1.567917], [1.406386, 8.207717, 1.567917], [-1.456359, 11.853148, 1.567917], [2.943227, 3.998786, 0.0], [-0.059293, 7.900984, 0.0], [1.302342, 1.763107, 1.567917], [1.581592, 10.136662, 1.567917], [4.345082, 1.014422, 0.0], [-1.461148, 10.885347, 0.0], [0.007093, 4.787312, 1.567917], [2.876841, 7.112457, 1.567917]]}}, {"material": "β-Al₁.₂₅Ga₀.₇₅O₃", "is_an_ordered_model_of_an_alloy": true, "strains_along_the_cell_vectors_in_the_plane_percent": [2.09, 2.33], "principal_strains_in_the_plane_percent": [2.06, 2.43], "strain_along_the_growth_percent": -1.56, "mean_bonds_A": {"Al–O": 1.946, "Al–O in tetrahedra": 1.797, "Ga–O in tetrahedra": 1.852}, "electronic_permittivity_r2scan": 3.28, "share_of_exact_exchange": 0.305, "orbitals_of_the_edges_r2scan": {"valence": {"O 2p": 0.98, "Al 3p": 0.006, "Ga 4p": 0.006}, "conduction": {"O 2s": 0.295, "O 2p": 0.07, "Al 3s": 0.232, "Al 3p": 0.006, "Ga 4s": 0.376, "Ga 4p": 0.022}}, "gap_eV": {"r²SCAN": 3.914, "HSE06": 5.047, "dielectric-dependent hybrid": 6.367, "that hybrid with spin–orbit coupling": 6.367}, "structure_before_relaxing_A": {"symbols": ["O", "O", "O", "O", "O", "O", "O", "O", "O", "O", "O", "O", "Al", "Al", "Al", "Al", "Al", "Ga", "Ga", "Ga"], "cell": [[5.809, 0.0, 0.0], [-2.925066, 11.899769, 0.0], [0.0, 0.0, 2.918885]], "positions": [[0.156354, 1.963462, 0.0], [2.764431, 2.05866, 0.0], [0.04208, 5.902285, 0.0], [2.841854, 5.997484, 0.0], [0.119503, 9.841109, 0.0], [2.72758, 9.936307, 0.0], [4.304387, 0.047599, 1.459442], [1.582036, 3.891225, 1.459442], [4.190113, 3.986423, 1.459442], [-1.306179, 7.913346, 1.459442], [1.301898, 8.008545, 1.459442], [-1.420453, 11.85217, 1.459442], [2.990452, 4.045922, 0.0], [-0.106518, 7.853848, 0.0], [1.356015, 1.903963, 1.459442], [1.527919, 9.995806, 1.459442], [4.354899, 1.070979, 0.0], [-1.470965, 10.82879, 0.0], [-0.008432, 4.878905, 1.459442], [2.892366, 7.020864, 1.459442]]}, "structure_after_relaxing_A": {"symbols": ["O", "O", "O", "O", "O", "O", "O", "O", "O", "O", "O", "O", "Al", "Al", "Al", "Al", "Al", "Ga", "Ga", "Ga"], "cell": [[5.809, 0.0, 0.0], [-2.925066, 11.899769, 0.0], [0.0, 0.0, 2.911936]], "positions": [[0.163925, 1.878439, 0.0], [2.797499, 2.056325, 0.0], [0.053176, 5.965688, 0.0], [2.836162, 5.921722, 0.0], [0.130848, 9.830662, 0.0], [2.664833, 9.999186, 0.0], [4.303023, 0.070143, 1.455968], [1.584389, 3.829642, 1.455968], [4.149592, 4.006646, 1.455968], [-1.25969, 7.895209, 1.455968], [1.298085, 8.052184, 1.455968], [-1.403967, 11.906521, 1.455968], [2.960225, 4.025649, 0.0], [-0.058758, 7.851049, 0.0], [1.377301, 1.873881, 1.455968], [1.480697, 10.052212, 1.455968], [4.361417, 1.082642, 0.0], [-1.487827, 10.809181, 0.0], [-0.015688, 4.853231, 1.455968], [2.904098, 7.037479, 1.455968]]}}], "superlattice": {"thicknesses_A": {"β-Al₀.₅In₀.₅GaO₃": 11.0, "β-Al₁.₂₅Ga₀.₇₅O₃": 10.2}, "atoms_held": [2, 5, 9, 12, 16, 19, 22, 25, 29, 32, 36, 39, 44, 47, 50, 53, 58, 61, 64, 67, 71, 74, 78, 81, 85, 88, 93, 96, 100, 103, 107, 110, 113, 116, 121, 124, 127, 130, 135, 138], "structure_before_relaxing_A": {"symbols": ["O", "O", "O", "O", "O", "O", "O", "O", "O", "O", "O", "O", "O", "O", "O", "O", "O", "O", "O", "O", "O", "O", "O", "O", "O", "O", "O", "O", "O", "O", "O", "O", "O", "O", "O", "O", "O", "O", "O", "O", "O", "O", "In", "In", "In", "In", "In", "In", "In", "Al", "Al", "Al", "Al", "Al", "Al", "Al", "Ga", "Ga", "Ga", "Ga", "Ga", "Ga", "Ga", "Ga", "Ga", "Ga", "Ga", "Ga", "Ga", "Ga", "O", "O", "O", "O", "O", "O", "O", "O", "O", "O", "O", "O", "O", "O", "O", "O", "O", "O", "O", "O", "O", "O", "O", "O", "O", "O", "O", "O", "O", "O", "O", "O", "O", "O", "O", "O", "O", "O", "O", "O", "O", "O", "Al", "Al", "Al", "Al", "Al", "Al", "Al", "Al", "Al", "Al", "Al", "Al", "Al", "Al", "Al", "Al", "Al", "Ga", "Ga", "Ga", "Ga", "Ga", "Ga", "Ga", "Ga", "Ga", "Ga", "Ga"], "cell": [[5.809, 0.0, 0.0], [-2.925066, 11.899769, 0.0], [0.0, 0.0, 21.167198]], "positions": [[0.190585, 1.823605, 0.0], [0.190585, 1.823605, 3.135835], [0.190585, 1.823605, 6.27167], [0.190585, 1.823605, 9.407505], [2.680949, 1.862334, 3.135835], [2.680949, 1.862334, 6.27167], [2.680949, 1.862334, 9.407505], [0.062675, 5.76862, 0.0], [0.062675, 5.76862, 3.135835], [0.062675, 5.76862, 6.27167], [0.062675, 5.76862, 9.407505], [2.821259, 6.131149, 3.135835], [2.821259, 6.131149, 6.27167], [2.821259, 6.131149, 9.407505], [0.202985, 10.037435, 0.0], [0.202985, 10.037435, 3.135835], [0.202985, 10.037435, 6.27167], [0.202985, 10.037435, 9.407505], [2.693349, 10.076164, 3.135835], [2.693349, 10.076164, 6.27167], [2.693349, 10.076164, 9.407505], [4.340293, 0.046621, 1.567917], [4.340293, 0.046621, 4.703752], [4.340293, 0.046621, 7.839587], [1.477548, 3.692052, 1.567917], [1.477548, 3.692052, 4.703752], [1.477548, 3.692052, 7.839587], [1.477548, 3.692052, 10.975422], [4.28986, 3.853941, 1.567917], [4.28986, 3.853941, 4.703752], [4.28986, 3.853941, 7.839587], [-1.405926, 8.045828, 1.567917], [-1.405926, 8.045828, 4.703752], [-1.405926, 8.045828, 7.839587], [-1.405926, 8.045828, 10.975422], [1.406386, 8.207717, 1.567917], [1.406386, 8.207717, 4.703752], [1.406386, 8.207717, 7.839587], [-1.456359, 11.853148, 1.567917], [-1.456359, 11.853148, 4.703752], [-1.456359, 11.853148, 7.839587], [-1.456359, 11.853148, 10.975422], [2.943227, 3.998786, 0.0], [2.943227, 3.998786, 3.135835], [2.943227, 3.998786, 6.27167], [2.943227, 3.998786, 9.407505], [-0.059293, 7.900984, 3.135835], [-0.059293, 7.900984, 6.27167], [-0.059293, 7.900984, 9.407505], [1.302342, 1.763107, 1.567917], [1.302342, 1.763107, 4.703752], [1.302342, 1.763107, 7.839587], [1.581592, 10.136662, 1.567917], [1.581592, 10.136662, 4.703752], [1.581592, 10.136662, 7.839587], [1.581592, 10.136662, 10.975422], [4.345082, 1.014422, 0.0], [4.345082, 1.014422, 3.135835], [4.345082, 1.014422, 6.27167], [4.345082, 1.014422, 9.407505], [-1.461148, 10.885347, 3.135835], [-1.461148, 10.885347, 6.27167], [-1.461148, 10.885347, 9.407505], [0.007093, 4.787312, 1.567917], [0.007093, 4.787312, 4.703752], [0.007093, 4.787312, 7.839587], [2.876841, 7.112457, 1.567917], [2.876841, 7.112457, 4.703752], [2.876841, 7.112457, 7.839587], [2.876841, 7.112457, 10.975422], [0.163925, 1.878439, 12.43139], [0.163925, 1.878439, 15.343326], [0.163925, 1.878439, 18.255262], [2.797499, 2.056325, 12.43139], [2.797499, 2.056325, 15.343326], [2.797499, 2.056325, 18.255262], [2.797499, 2.056325, -0.0], [0.053176, 5.965688, 12.43139], [0.053176, 5.965688, 15.343326], [0.053176, 5.965688, 18.255262], [2.836162, 5.921722, 12.43139], [2.836162, 5.921722, 15.343326], [2.836162, 5.921722, 18.255262], [2.836162, 5.921722, -0.0], [0.130848, 9.830662, 12.43139], [0.130848, 9.830662, 15.343326], [0.130848, 9.830662, 18.255262], [2.664833, 9.999186, 12.43139], [2.664833, 9.999186, 15.343326], [2.664833, 9.999186, 18.255262], [2.664833, 9.999186, -0.0], [4.303023, 0.070143, 10.975422], [4.303023, 0.070143, 13.887359], [4.303023, 0.070143, 16.799295], [4.303023, 0.070143, 19.71123], [1.584389, 3.829642, 13.887359], [1.584389, 3.829642, 16.799295], [1.584389, 3.829642, 19.71123], [4.149592, 4.006646, 10.975422], [4.149592, 4.006646, 13.887359], [4.149592, 4.006646, 16.799295], [4.149592, 4.006646, 19.71123], [-1.25969, 7.895209, 13.887359], [-1.25969, 7.895209, 16.799295], [-1.25969, 7.895209, 19.71123], [1.298085, 8.052184, 10.975422], [1.298085, 8.052184, 13.887359], [1.298085, 8.052184, 16.799295], [1.298085, 8.052184, 19.71123], [1.521099, 0.006752, 13.887359], [1.521099, 0.006752, 16.799295], [1.521099, 0.006752, 19.71123], [2.960225, 4.025649, 12.43139], [2.960225, 4.025649, 15.343326], [2.960225, 4.025649, 18.255262], [-0.058758, 7.851049, 12.43139], [-0.058758, 7.851049, 15.343326], [-0.058758, 7.851049, 18.255262], [-0.058758, 7.851049, -0.0], [1.377301, 1.873881, 10.975422], [1.377301, 1.873881, 13.887359], [1.377301, 1.873881, 16.799295], [1.377301, 1.873881, 19.71123], [1.480697, 10.052212, 13.887359], [1.480697, 10.052212, 16.799295], [1.480697, 10.052212, 19.71123], [4.361417, 1.082642, 12.43139], [4.361417, 1.082642, 15.343326], [4.361417, 1.082642, 18.255262], [-1.487827, 10.809181, 12.43139], [-1.487827, 10.809181, 15.343326], [-1.487827, 10.809181, 18.255262], [-1.487827, 10.809181, -0.0], [-0.015688, 4.853231, 10.975422], [-0.015688, 4.853231, 13.887359], [-0.015688, 4.853231, 16.799295], [-0.015688, 4.853231, 19.71123], [2.904098, 7.037479, 13.887359], [2.904098, 7.037479, 16.799295], [2.904098, 7.037479, 19.71123]]}, "structure_after_relaxing_A": {"symbols": ["O", "O", "O", "O", "O", "O", "O", "O", "O", "O", "O", "O", "O", "O", "O", "O", "O", "O", "O", "O", "O", "O", "O", "O", "O", "O", "O", "O", "O", "O", "O", "O", "O", "O", "O", "O", "O", "O", "O", "O", "O", "O", "In", "In", "In", "In", "In", "In", "In", "Al", "Al", "Al", "Al", "Al", "Al", "Al", "Ga", "Ga", "Ga", "Ga", "Ga", "Ga", "Ga", "Ga", "Ga", "Ga", "Ga", "Ga", "Ga", "Ga", "O", "O", "O", "O", "O", "O", "O", "O", "O", "O", "O", "O", "O", "O", "O", "O", "O", "O", "O", "O", "O", "O", "O", "O", "O", "O", "O", "O", "O", "O", "O", "O", "O", "O", "O", "O", "O", "O", "O", "O", "O", "O", "Al", "Al", "Al", "Al", "Al", "Al", "Al", "Al", "Al", "Al", "Al", "Al", "Al", "Al", "Al", "Al", "Al", "Ga", "Ga", "Ga", "Ga", "Ga", "Ga", "Ga", "Ga", "Ga", "Ga", "Ga"], "cell": [[5.809, 0.0, 0.0], [-2.925066, 11.899769, 0.0], [0.0, 0.0, 21.167198]], "positions": [[0.177701, 1.869137, 0.077765], [0.186276, 1.819932, 3.153015], [0.190585, 1.823605, 6.27167], [0.182994, 1.866888, 9.387837], [2.681136, 1.88646, 3.136596], [2.680949, 1.862334, 6.27167], [2.687254, 1.899499, 9.402393], [0.064839, 5.97827, 0.079181], [0.108652, 5.797553, 3.175782], [0.062675, 5.76862, 6.27167], [0.049896, 5.733501, 9.379524], [2.885425, 6.18993, 3.113583], [2.821259, 6.131149, 6.27167], [2.845306, 6.166989, 9.38014], [0.135579, 9.866691, 0.036482], [0.194137, 10.022089, 3.134787], [0.202985, 10.037435, 6.27167], [0.187621, 10.005959, 9.415858], [2.694398, 10.023818, 3.133826], [2.693349, 10.076164, 6.27167], [2.682558, 10.045472, 9.393094], [4.311714, 0.009194, 1.596999], [4.340293, 0.046621, 4.703752], [4.334669, 0.038291, 7.842962], [1.482958, 3.742616, 1.582171], [1.477548, 3.692052, 4.703752], [1.495906, 3.698729, 7.848287], [1.536726, 3.765768, 11.062616], [4.34159, 3.90384, 1.586574], [4.28986, 3.853941, 4.703752], [4.281452, 3.839774, 7.852441], [-1.286349, 8.008622, 1.382081], [-1.405926, 8.045828, 4.703752], [-1.400942, 8.070519, 7.854697], [-1.33573, 7.955889, 11.133895], [1.337005, 8.163932, 1.466652], [1.406386, 8.207717, 4.703752], [1.38559, 8.205122, 7.851302], [-1.458902, 11.859541, 1.602253], [-1.456359, 11.853148, 4.703752], [-1.456877, 11.865018, 7.831243], [-1.435417, 11.881346, 10.90393], [2.993674, 4.040358, 0.01502], [2.952752, 4.044987, 3.127042], [2.943227, 3.998786, 6.27167], [2.968646, 4.046089, 9.452508], [-0.082877, 7.894953, 3.095047], [-0.059293, 7.900984, 6.27167], [-0.088398, 7.851681, 9.455852], [1.313284, 1.797032, 1.610406], [1.302342, 1.763107, 4.703752], [1.312784, 1.785222, 7.83052], [1.530384, 10.085293, 1.598348], [1.581592, 10.136662, 4.703752], [1.566164, 10.119208, 7.826167], [1.518727, 10.095216, 10.912764], [4.34835, 1.018441, 0.064316], [4.336104, 1.024783, 3.141628], [4.345082, 1.014422, 6.27167], [4.346116, 1.022251, 9.399176], [-1.475125, 10.877224, 3.150858], [-1.461148, 10.885347, 6.27167], [-1.474741, 10.871468, 9.371303], [0.038305, 4.888661, 1.571941], [0.007093, 4.787312, 4.703752], [0.006908, 4.764145, 7.820781], [2.910492, 7.196576, 1.551829], [2.876841, 7.112457, 4.703752], [2.875323, 7.138516, 7.82263], [2.883139, 7.079468, 10.988084], [0.16966, 1.838004, 12.404541], [0.163925, 1.878439, 15.343326], [0.166809, 1.836128, 18.262052], [2.797629, 2.030864, 12.432684], [2.797499, 2.056325, 15.343326], [2.796928, 2.04476, 18.265852], [2.690415, 1.906468, 0.075648], [0.066597, 5.987942, 12.400237], [0.053176, 5.965688, 15.343326], [0.083705, 6.006267, 18.239394], [2.819271, 5.901796, 12.402298], [2.836162, 5.921722, 15.343326], [2.843234, 5.947603, 18.289258], [2.832482, 6.124793, 0.084616], [0.130423, 9.849684, 12.437238], [0.130848, 9.830662, 15.343326], [0.129204, 9.834409, 18.250122], [2.661886, 10.029911, 12.410686], [2.664833, 9.999186, 15.343326], [2.668139, 9.981393, 18.268997], [2.658274, 10.035659, 0.073207], [4.310507, 0.053086, 10.975347], [4.304322, 0.077108, 13.886151], [4.303023, 0.070143, 16.799295], [4.294848, 0.025925, 19.678802], [1.579876, 3.826094, 13.89132], [1.584389, 3.829642, 16.799295], [1.528208, 3.804416, 19.604418], [4.219686, 3.947717, 11.123587], [4.15325, 4.015423, 13.909807], [4.149592, 4.006646, 16.799295], [4.266719, 3.992303, 19.542526], [-1.26428, 7.882407, 13.915209], [-1.25969, 7.895209, 16.799295], [-1.226805, 7.916764, 19.703529], [1.343209, 8.122001, 11.05482], [1.300796, 8.050559, 13.893347], [1.298085, 8.052184, 16.799295], [1.299942, 8.088127, 19.732043], [1.519264, -0.004982, 13.872684], [1.521099, 0.006752, 16.799295], [1.491231, -0.024261, 19.756976], [2.950635, 3.987221, 12.480541], [2.960225, 4.025649, 15.343326], [2.958279, 4.021212, 18.215032], [-0.055213, 7.891943, 12.485432], [-0.058758, 7.851049, 15.343326], [-0.052314, 7.880944, 18.236938], [-0.044269, 7.920729, -0.008055], [1.340234, 1.818704, 10.914665], [1.373407, 1.851168, 13.872936], [1.377301, 1.873881, 16.799295], [1.339723, 1.82807, 19.73495], [1.48535, 10.074159, 13.875037], [1.480697, 10.052212, 16.799295], [1.487718, 10.05961, 19.746195], [4.360193, 1.076091, 12.41809], [4.361417, 1.082642, 15.343326], [4.355396, 1.077481, 18.255797], [-1.484642, 10.815059, 12.391828], [-1.487827, 10.809181, 15.343326], [-1.491507, 10.813123, 18.27178], [-1.483089, 10.81869, 0.09083], [0.001389, 4.816793, 10.982394], [-0.015355, 4.871306, 13.872357], [-0.015688, 4.853231, 16.799295], [0.023756, 4.925006, 19.708705], [2.902469, 7.023037, 13.874556], [2.904098, 7.037479, 16.799295], [2.921798, 7.119999, 19.714905]]}}, "run_times": ["r²SCAN relaxation of a strained layer in the DFT code, 2 runs (20 atoms): 29 to 55 s each on 16 vCPUs (AMD EPYC).", "r²SCAN bands and permittivity of a strained layer in the DFT code, 2 runs (20 atoms): 262 to 294 s each on 16 vCPUs (AMD EPYC).", "r²SCAN, HSE06, dielectric-dependent hybrid and spin–orbit levels of a strained layer in the DFT code, 2 runs (20 atoms): 62 to 74 s each on 16 vCPUs (AMD EPYC).", "r²SCAN relaxation of the superlattice (140 atoms): 126 s on 16 vCPUs (AMD EPYC)."]}